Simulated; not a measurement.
{"series": "Cu in elemental metals, on the host's site", "what_changes": "the host", "about": "These values are gathered from the members' own records, and the series may have further members that aren't given here. A pair of members is compared in the methods that have both. The methods disagree on it if two put it in opposite orders, each by more than any stated margin, and it's otherwise too close to tell if one is within that margin. Signs are counted likewise. A percentage is null where the mean size is within the margin. Agreement between methods doesn't show that they're right.", "quantities": [{"quantity": "the solution energy from the guest's element, with the replaced atom going to its own pure element, in eV", "methods_and_checks": [{"for": ["Al", "Ti", "Zr", "Nb", "Mo", "Ru", "Rh", "Ag", "Hf", "Ta", "β-Ta", "W", "β-W", "Re", "Os", "Ir", "Au"], "about": "Calculated in the DFT code at 0 K, at r²SCAN's structures, which began from a learned potential's search. The other methods are single points. These solution energies haven't been checked against measurements."}, {"for": ["V", "Co", "fcc Co", "Ni", "Pd", "Pt"], "about": "The other methods are single points. These solution energies haven't been checked against measurements."}], "members": [{"member": "Al", "r²SCAN": -0.12, "PBEsol": -0.15, "RPBE": -0.22, "optB86b-vdW": -0.18}, {"member": "Ti", "r²SCAN": 0.2, "PBEsol": 0.13, "RPBE": 0.14, "optB86b-vdW": 0.11}, {"member": "V"}, {"member": "Co"}, {"member": "fcc Co"}, {"member": "Ni"}, {"member": "Zr", "r²SCAN": 0.57, "PBEsol": 0.42, "RPBE": 0.39, "optB86b-vdW": 0.38}, {"member": "Nb", "r²SCAN": 0.41, "PBEsol": 0.39, "RPBE": 0.37, "optB86b-vdW": 0.38}, {"member": "Mo", "r²SCAN": 1.16, "PBEsol": 1.06, "RPBE": 1.05, "optB86b-vdW": 1.03}, {"member": "Ru", "r²SCAN": 0.94, "PBEsol": 0.98, "RPBE": 0.89, "optB86b-vdW": 0.94}, {"member": "Rh", "r²SCAN": 0.33, "PBEsol": 0.4, "RPBE": 0.3, "optB86b-vdW": 0.36}, {"member": "Pd"}, {"member": "Ag", "r²SCAN": 0.42, "PBEsol": 0.36, "RPBE": 0.35, "optB86b-vdW": 0.35}, {"member": "Hf", "r²SCAN": 0.67, "PBEsol": 0.54, "RPBE": 0.51, "optB86b-vdW": 0.5}, {"member": "Ta", "r²SCAN": 0.67, "PBEsol": 0.72, "RPBE": 0.61, "optB86b-vdW": 0.71}, {"member": "β-Ta", "r²SCAN": 0.28, "PBEsol": 0.18, "RPBE": 0.28, "optB86b-vdW": 0.2}, {"member": "W", "r²SCAN": 1.52, "PBEsol": 1.43, "RPBE": 1.4, "optB86b-vdW": 1.4}, {"member": "β-W", "r²SCAN": 1.23, "PBEsol": 1.1, "RPBE": 1.19, "optB86b-vdW": 1.13}, {"member": "Re", "r²SCAN": 0.69, "PBEsol": 0.78, "RPBE": 0.75, "optB86b-vdW": 0.79}, {"member": "Os", "r²SCAN": 1.41, "PBEsol": 1.42, "RPBE": 1.35, "optB86b-vdW": 1.37}, {"member": "Ir", "r²SCAN": 0.44, "PBEsol": 0.48, "RPBE": 0.39, "optB86b-vdW": 0.44}, {"member": "Pt"}, {"member": "Au", "r²SCAN": 0.0, "PBEsol": 0.01, "RPBE": -0.04, "optB86b-vdW": 0.0}]}, {"quantity": "the migration barrier of the guest and a vacancy as a pair, along the easiest direction, in eV", "methods_and_checks": [{"for": ["Al", "Ti", "Zr", "Nb", "Mo", "Ru", "Rh", "Ag", "Hf", "Ta", "W", "β-W", "Re", "Os", "Ir", "Au"], "about": "Calculated in the DFT code at 0 K, at r²SCAN's structures, which began from a learned potential's search. The other methods are single points. In metals, solutes' activation energies by vacancies were on average 6% off the measured ones, and their differences 74%. That misses our mark for the differences."}, {"for": ["V", "Co", "fcc Co", "Ni", "Pd", "Pt"], "about": "The other methods are single points. In metals, solutes' activation energies by vacancies were on average 6% off the measured ones, and their differences 74%. That misses our mark for the differences."}], "members": [{"member": "Al", "r²SCAN": 0.65, "PBEsol": 0.59, "RPBE": 0.51, "optB86b-vdW": 0.51}, {"member": "Ti", "r²SCAN": 0.96, "PBEsol": 0.86, "RPBE": 0.76, "optB86b-vdW": 0.81}, {"member": "V"}, {"member": "Co"}, {"member": "fcc Co"}, {"member": "Ni"}, {"member": "Zr", "r²SCAN": 0.86, "PBEsol": 0.86, "RPBE": 0.73, "optB86b-vdW": 0.81}, {"member": "Nb", "r²SCAN": 1.14, "PBEsol": 1.06, "RPBE": 0.94, "optB86b-vdW": 1.01}, {"member": "Mo", "r²SCAN": 1.35, "PBEsol": 1.2, "RPBE": 1.21, "optB86b-vdW": 1.17}, {"member": "Ru", "r²SCAN": 2.09, "PBEsol": 2.17, "RPBE": 1.95, "optB86b-vdW": 2.06}, {"member": "Rh", "r²SCAN": 1.65, "PBEsol": 1.84, "RPBE": 1.54, "optB86b-vdW": 1.67}, {"member": "Pd"}, {"member": "Ag", "r²SCAN": 0.61, "PBEsol": 0.71, "RPBE": 0.56, "optB86b-vdW": 0.64}, {"member": "Hf", "r²SCAN": 0.77, "PBEsol": 0.75, "RPBE": 0.65, "optB86b-vdW": 0.71}, {"member": "Ta", "r²SCAN": 1.17, "PBEsol": 1.04, "RPBE": 0.98, "optB86b-vdW": 0.98}, {"member": "W", "r²SCAN": 1.94, "PBEsol": 1.79, "RPBE": 1.75, "optB86b-vdW": 1.77}, {"member": "β-W", "r²SCAN": 3.08, "PBEsol": 2.95, "RPBE": 2.87, "optB86b-vdW": 2.84}, {"member": "Re", "r²SCAN": 1.78, "PBEsol": 1.78, "RPBE": 1.68, "optB86b-vdW": 1.73}, {"member": "Os", "r²SCAN": 2.86, "PBEsol": 2.9, "RPBE": 2.71, "optB86b-vdW": 2.75}, {"member": "Ir", "r²SCAN": 2.34, "PBEsol": 2.44, "RPBE": 2.19, "optB86b-vdW": 2.26}, {"member": "Pt"}, {"member": "Au", "r²SCAN": 0.51, "PBEsol": 0.65, "RPBE": 0.5, "optB86b-vdW": 0.57}]}, {"quantity": "the activation energy with equilibrium vacancies, in eV", "methods_and_checks": [{"for": ["Al", "Ti", "Zr", "Nb", "Mo", "Ru", "Rh", "Ag", "Hf", "Ta", "W", "β-W", "Re", "Os", "Ir", "Au"], "about": "Calculated in the DFT code at 0 K, at r²SCAN's structures, which began from a learned potential's search. The other methods are single points. In metals, solutes' activation energies by vacancies were on average 6% off the measured ones, and their differences 74%. That misses our mark for the differences."}, {"for": ["V", "Co", "fcc Co", "Ni", "Pd", "Pt"], "about": "The other methods are single points. In metals, solutes' activation energies by vacancies were on average 6% off the measured ones, and their differences 74%. That misses our mark for the differences."}], "members": [{"member": "Al", "r²SCAN": 1.38, "PBEsol": 1.31, "RPBE": 1.09, "optB86b-vdW": 1.08}, {"member": "Ti", "r²SCAN": 3.17, "PBEsol": 3.01, "RPBE": 2.78, "optB86b-vdW": 2.93}, {"member": "V"}, {"member": "Co"}, {"member": "fcc Co"}, {"member": "Ni"}, {"member": "Zr", "r²SCAN": 3.07, "PBEsol": 2.97, "RPBE": 2.73, "optB86b-vdW": 2.91}, {"member": "Nb", "r²SCAN": 3.59, "PBEsol": 3.62, "RPBE": 3.27, "optB86b-vdW": 3.51}, {"member": "Mo", "r²SCAN": 4.22, "PBEsol": 4.0, "RPBE": 3.78, "optB86b-vdW": 3.88}, {"member": "Ru", "r²SCAN": 4.67, "PBEsol": 4.96, "RPBE": 4.37, "optB86b-vdW": 4.76}, {"member": "Rh", "r²SCAN": 3.46, "PBEsol": 3.95, "RPBE": 3.26, "optB86b-vdW": 3.67}, {"member": "Pd"}, {"member": "Ag", "r²SCAN": 1.44, "PBEsol": 1.69, "RPBE": 1.18, "optB86b-vdW": 1.57}, {"member": "Hf", "r²SCAN": 3.24, "PBEsol": 3.08, "RPBE": 2.87, "optB86b-vdW": 3.0}, {"member": "Ta", "r²SCAN": 3.93, "PBEsol": 3.92, "RPBE": 3.56, "optB86b-vdW": 3.79}, {"member": "W", "r²SCAN": 5.3, "PBEsol": 4.99, "RPBE": 4.75, "optB86b-vdW": 4.85}, {"member": "β-W", "r²SCAN": 6.67, "PBEsol": 6.57, "RPBE": 6.17, "optB86b-vdW": 6.32}, {"member": "Re", "r²SCAN": 4.92, "PBEsol": 5.16, "RPBE": 4.7, "optB86b-vdW": 4.96}, {"member": "Os", "r²SCAN": 5.8, "PBEsol": 6.04, "RPBE": 5.47, "optB86b-vdW": 5.75}, {"member": "Ir", "r²SCAN": 4.0, "PBEsol": 4.31, "RPBE": 3.7, "optB86b-vdW": 4.04}, {"member": "Pt"}, {"member": "Au", "r²SCAN": 0.93, "PBEsol": 1.29, "RPBE": 0.78, "optB86b-vdW": 1.16}]}, {"quantity": "the binding energy of the lowest pair of the guest and a vacancy, positive where they attract, in eV", "methods_and_checks": [{"for": ["Al", "Ti", "Zr", "Nb", "Mo", "Ru", "Rh", "Ag", "Hf", "Ta", "W", "β-W", "Re", "Os", "Ir", "Au"], "about": "Calculated in the DFT code at 0 K, at r²SCAN's structures, which began from a learned potential's search. The other methods are single points. In metals, solutes' activation energies by vacancies were on average 6% off the measured ones, and their differences 74%. That misses our mark for the differences."}, {"for": ["V", "Co", "fcc Co", "Ni", "Pd", "Pt"], "about": "The other methods are single points. In metals, solutes' activation energies by vacancies were on average 6% off the measured ones, and their differences 74%. That misses our mark for the differences."}], "members": [{"member": "Al", "r²SCAN": 0.01, "PBEsol": -0.03, "RPBE": -0.03, "optB86b-vdW": -0.05}, {"member": "Ti", "r²SCAN": 0.13, "PBEsol": 0.06, "RPBE": 0.06, "optB86b-vdW": 0.07}, {"member": "V"}, {"member": "Co"}, {"member": "fcc Co"}, {"member": "Ni"}, {"member": "Zr", "r²SCAN": 0.08, "PBEsol": 0.06, "RPBE": 0.06, "optB86b-vdW": 0.07}, {"member": "Nb", "r²SCAN": 0.33, "PBEsol": 0.3, "RPBE": 0.28, "optB86b-vdW": 0.3}, {"member": "Mo", "r²SCAN": 0.24, "PBEsol": 0.18, "RPBE": 0.22, "optB86b-vdW": 0.18}, {"member": "Ru", "r²SCAN": 0.23, "PBEsol": 0.25, "RPBE": 0.23, "optB86b-vdW": 0.23}, {"member": "Rh", "r²SCAN": 0.03, "PBEsol": 0.05, "RPBE": 0.04, "optB86b-vdW": 0.04}, {"member": "Pd"}, {"member": "Ag", "r²SCAN": 0.01, "PBEsol": 0.01, "RPBE": 0.01, "optB86b-vdW": 0.01}, {"member": "Hf", "r²SCAN": 0.05, "PBEsol": 0.03, "RPBE": 0.03, "optB86b-vdW": 0.03}, {"member": "Ta", "r²SCAN": 0.41, "PBEsol": 0.39, "RPBE": 0.37, "optB86b-vdW": 0.38}, {"member": "W", "r²SCAN": 0.26, "PBEsol": 0.22, "RPBE": 0.24, "optB86b-vdW": 0.2}, {"member": "β-W", "r²SCAN": 0.17, "PBEsol": 0.13, "RPBE": 0.17, "optB86b-vdW": 0.13}, {"member": "Re", "r²SCAN": 0.12, "PBEsol": 0.12, "RPBE": 0.11, "optB86b-vdW": 0.1}, {"member": "Os", "r²SCAN": 0.34, "PBEsol": 0.34, "RPBE": 0.32, "optB86b-vdW": 0.32}, {"member": "Ir", "r²SCAN": 0.0, "PBEsol": -0.04, "RPBE": -0.03, "optB86b-vdW": -0.03}, {"member": "Pt"}, {"member": "Au", "r²SCAN": 0.01, "PBEsol": 0.02, "RPBE": 0.01, "optB86b-vdW": 0.01}]}]}